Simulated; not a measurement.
{"formula": "Cu2ZnSiS4", "space_group": "Pmn2_1", "property": "spontaneous polarisation and its reversal", "method": {"name": "r²SCAN, by the Berry phase along a path from a relaxed non-polar structure, at 0 K", "program": "The DFT code, with our own scripts for that structure, the path, the branch and the barrier", "known_error": "No measurement tests this route's polarisation, but those of 22 ferroelectric phases were typically 28% from the measured ones in our tests."}, "notes": ["The polarisation by this route is the change from the reference, a non-polar structure halfway to the reversed crystal, on the one branch that the Berry phase follows over 7 points of a path from there to the crystal, which are interpolated and not relaxed. It is the charge that this route carries, and one that moves other atoms, or turns whole molecules, can give another size or the opposite sign.", "The reference was relaxed with its symmetry held, and is given with its own axes, origin and order of sites.", "The shifts of the crystal's sites run from the reference to the crystal, and are measured from the mean of the S atoms.", "The reference is the top of the path. Another route could be easier.", "The ideal field comes from the path's steepest slope of the energy against the polarisation, with the whole crystal turning over at once. Real crystals switch at far lower fields, by moving the walls between domains, if they don't break down first.", "The remaining notes are on the crystal's structure and ground state.", "r²SCAN puts Cu's and Ag's filled d levels too high, so such a compound's gap is typically 0.6 to 1.1 eV too narrow, and can close."], "caution": "Some of these results are doubtful; see the notes after them.", "structure": {"cell": {"a": 7.311, "b": 6.411, "c": 6.116}, "sites": [["Cu", "4b", 0.248, 0.1718, 0], ["Zn", "2a", 0, 0.3482, 0.4907], ["Si", "2a", 0, 0.6703, 0.9897], ["S", "2a", 0, 0.3554, 0.8739], ["S", "2a", 0, 0.6803, 0.3405], ["S", "4b", 0.2371, 0.8341, 0.8712]], "relaxed_in": "r²SCAN", "starting_structure": "a measured one from the Crystallography Open Database"}, "values": {"spontaneous_polarisation_μC_per_cm2": null, "switching_barrier_upper_bound_meV_per_atom": 264, "polar_well_depth_upper_bound_meV_per_atom": 264, "ideal_switching_field_upper_bound_MV_per_cm": 57.8, "polarisation_by_this_route_μC_per_cm2": 69.2, "its_components_along_the_axes_μC_per_cm2": {"c": 69.2}, "quanta_between_branches_μC_per_cm2": {"c": 34.2}, "shifts_along_the_polarisation_Å": {"Cu": 0.83, "Zn": 0.77, "Si": 0.77, "S1": 0.06, "S2": -0.14, "S3": 0.04}, "reference_band_gap_eV": 0.69, "reference_energy_above_the_crystal_meV_per_atom": 264, "reference_structure": {"space_group": "Pmmn", "origin_choice": 2, "cell": {"a": 5.894, "b": 7.607, "c": 6.658}, "sites": [["Cu", "4e", 0.25, 0.5103, 0.1697], ["Zn", "2a", 0.25, 0.25, 0.6502], ["Si", "2b", 0.25, 0.75, 0.6721], ["S", "2a", 0.25, 0.25, 0.3173], ["S", "2b", 0.25, 0.75, 0.3574], ["S", "4e", 0.25, 0.5124, 0.8367]]}}, "ground_state": {"method": "r²SCAN", "program": "dft", "energy_above_hull_meV_per_atom": 0, "magnetic_order": "none"}, "notes_on_the_results": {"notes": ["The polarisation is given as this route's and not as the crystal's, since the route breaks covalent bonds of S and Si, and so doesn't show that a field could reverse the crystal.", "The path has a gap at every point that was calculated."]}, "run_times": {"this_property": ["r²SCAN relaxation (16 atoms, 36 k-points, 13 steps): 1.9 min on 4 vCPUs (AMD EPYC).", "r²SCAN relaxation, 2 runs (16 atoms): 23 s (144 k-points, 2 steps) and 34 s (72 k-points, 4 steps) on 16 vCPUs.", "r²SCAN single point with band energies (16 atoms, 72 k-points, bands at 85 k-points): 12 s on 16 vCPUs (Intel Xeon).", "r²SCAN single point with band energies (16 atoms, 72 k-points, bands at 21 k-points): 28 s on 4 vCPUs (AMD EPYC).", "r²SCAN single point with Berry-phase polarisation, 7 runs (16 atoms, 180 k-points): 53 to 97 s each on 4 vCPUs (AMD EPYC), summing to 9.6 min.", "Together these used 66 vCPU-minutes."]}}